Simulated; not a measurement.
{"step": "Rh(acac)(CO)2* + O* → Rh(CO)2* + CH3C(O)2CHC(CH3)O*", "abbreviations": {"acac": "acetylacetonate, C5H7O2"}, "face": "Rh(111)", "about": "Part of a network of reactions for the thermal atomic layer deposition of Rh on itself. The slab was cut from the crystal at rev-vdW-DF2's lattice (a = 3.811 Å), and is 6.6 Å thick, with its lowest 50% of atoms held. In rev-vdW-DF2's tests of this slab with Cl, CO and an adatom, a finer k-mesh than the energies' moved an energy of adsorption by up to 0.01 eV (0.6%), a wider cell (where the site was the same) by 0.04 eV (2.1%), and more held layers by 0.06 eV (3.0%), where the percentages are of those energies' mean size. The clean slab has no moment in rev-vdW-DF2, but r²SCAN+rVV10 has a magnetic state that is 3 meV an atom lower, which isn't used.", "method": "Plane-wave PAW DFT in our DFT code. rev-vdW-DF2 made the structures and vibrations, from starts that learned potentials proposed, and r²SCAN+rVV10, optB88-vdW and RPBE are single points on those structures. optB88-vdW is close kin to rev-vdW-DF2, so their agreement shows little, and RPBE has no dispersion, so it binds large fragments too weakly. A star marks what is adsorbed. Each fragment is alone in its cell on a clean face, where a film that grows is crowded and rough. Energies are electronic, with no zero-point energy unless they say so. The slab is Rh100, with its lowest 50 atoms held, in a cell of 1.57 nm² by 25 Å, with a dipole correction. Its k-mesh is 2×2 shifted for structures and 3×3 for energies, which are extrapolated from a Gaussian smearing of 0.2 eV. Each energy had a search for lower electronic states. rev-vdW-DF2's also tested for a magnet, and the other methods have spin only where it found one. Wavenumbers are with the slab held still, so by the reduced mass the stretch of a bond to one of its atoms is too low, by up to about half where that atom is much the lighter. Reactants and products are each at their lowest found, and apart, from runs that aren't among those timed here. For a metal complex that any cycle doses, a whole silane, H2, O2, O3 and N2O, that is only among the forms in which it lands from the gas. Atoms count as bonded within 1.22 times the sum of their covalent radii plus 0.1 Å, and hollows of different stacking aren't told apart.", "search": "The learned potential PET-MAD began 64 scans, and refined the lowest. Another learned potential climbed from 32 copies of the lowest tops. DFT tried 1 of the lowest paths, and a lower one may exist. Moves between sites and conformers are taken to be faster than the step. One calculator jumped between all these structures, which is the likely cause of any warning on its trajectory's energy.", "known_errors": ["Against 15 barriers of small molecules on Ru, Rh, Ir and NiAl, derived from measurements (three are those of functionals that match molecular beams, one of them RPBE), the mean absolute error was 0.41 eV (46% of the mean size) in rev-vdW-DF2, 0.50 (55%) in r²SCAN+rVV10, 0.35 (39%) in optB88-vdW and 0.16 (18%) in RPBE. On average rev-vdW-DF2 put the 7 from the gas 0.56 eV (77%) too low, the 5 splittings on the surface 0.29 eV (31%) too low and the 3 recombinations 0.28 eV (22%) too high. In rev-vdW-DF2, 29 differences between them of over 0.2 eV (0.87 on average) were 58% off, and 86% had the right sign. So rev-vdW-DF2 missed our pass mark (0.2 eV and 25%, with differences under 50% off and 85% right in sign). RPBE met it. Trends between faces are barely tested. No measured case had a halogen, a precursor or a large ligand, or was on Mo or a silicide.", "In all 26 whole reactions that were checked against tabulated enthalpies (of metal halides, carbonyls and RuO₄), all four methods put the way from the gaseous precursor to the film too far uphill, by a mean 1.6 to 1.9 eV a molecule (47% to 57% of the mean size). Their spread doesn't show this error, and how it's shared among the steps is unknown.", "A random 162 steps were searched again on PET-MAD alone, about three times as hard and from another seed. In rev-vdW-DF2 its top was over 0.1 eV lower (about 14% of a typical barrier) in 24, and that much higher in 11. Only 10 of the lower ones were converged saddles that lead to the products, and those were at most 0.5 eV lower.", "As a test of the program alone, VASP made r²SCAN+rVV10 single points on the same structures for 1099 steps of smaller fragments without spin. Its barriers differed from our DFT code's by a mean 0.004 eV (0.6% of their mean size), and by at most 0.03."], "outcome": "The top is a saddle that was converged on DFT's forces, with a negative curvature along its mode. DFT relaxations from its two sides gave the structures before and after it. Those could stop at 0.05 eV/Å, so either may be a shelf and no true minimum. It's the highest point of a path of several stages, not all of which DFT followed.", "top_above_the_reactants_eV": {"r²SCAN+rVV10": 1.78, "RPBE": 1.61}, "reaction_energy_eV": {"rev-vdW-DF2": 1.1, "r²SCAN+rVV10": 1.11, "optB88-vdW": 1.21, "RPBE": 1.11, "range": "0.11 eV, 10% of their mean size (0.11 eV without RPBE)", "signs": "agree"}, "rates": {"about": "By transition-state theory, at kT/h over the highest in free energy of the top and the two sides, with no tunnelling, diffusion or count of equivalent paths. Where two fragments meet, a constant is per site, and is to be multiplied by both coverages. The adsorbate's atoms vibrate harmonically on a rigid slab, with imaginary modes and those under 50 cm⁻¹ raised to that, which understates the entropy of what is loosely bound.", "°C": [200, 300, 400], "forward": {"rev-vdW-DF2_zero_point_change_to_the_top_eV": -0.03, "rev-vdW-DF2_prefactor_over_the_top_at_300_°C_per_s": "1.4e+13", "log10_rate_constant_per_s": {"rev-vdW-DF2": [-4.2, -1.2, 1.0], "r²SCAN+rVV10": [-5.5, -2.2, 0.1], "optB88-vdW": [-4.3, -1.2, 1.0], "RPBE": [-3.8, -0.8, 1.3], "range": [1.7, 1.4, 1.2], "range_without_RPBE": [1.3, 1.0, 0.9]}}, "backward": {"rev-vdW-DF2_zero_point_change_to_the_top_eV": -0.02, "rev-vdW-DF2_prefactor_over_the_top_at_300_°C_per_s": "3.5e+13", "log10_rate_constant_per_s": {"rev-vdW-DF2": [7.9, 8.9, 9.6], "r²SCAN+rVV10": [6.6, 7.9, 8.8], "optB88-vdW": [9.0, 9.8, 10.4], "RPBE": [8.3, 9.3, 10.0], "range": [2.4, 1.9, 1.6], "range_without_RPBE": [2.4, 1.9, 1.6]}}}, "in_rev-vdW-DF2": {"apart": {"Rh(acac)(CO)2*": "Rh to 3 Rh; C to 1 Rh (×4); O to 1 Rh", "O*": "O to 3 Rh", "Rh(CO)2*": "Rh to 3 Rh; C to 1 Rh; C to 3 Rh", "CH3C(O)2CHC(CH3)O*": "C to 1 Rh (×2); O to 1 Rh (×3)"}, "along_the_path": {"before": {"eV_against_the_top_on_the_structures_mesh": -0.72, "parting_Rh1–O15_Å": 2.26, "forming_C10–O20_Å": 3.07, "bonded": "Rh to 3 Rh; C to 1 Rh (×3); O to 2 Rh; O to 3 Rh"}, "top": {"eV_against_the_top_on_the_structures_mesh": 0.0, "parting_Rh1–O15_Å": 2.07, "forming_C10–O20_Å": 1.72, "bonded": "Rh to 3 Rh; C to 1 Rh (×3); O to 1 Rh; O to 3 Rh"}, "after": {"eV_against_the_top_on_the_structures_mesh": -0.04, "parting_Rh1–O15_Å": 2.03, "forming_C10–O20_Å": 1.51, "bonded": "Rh to 3 Rh; C to 1 Rh (×3); O to 1 Rh; O to 3 Rh"}}, "at_the_top": {"bonds_to_the_slab_Å": {"Rh1–Rh(s)": [2.6, 2.68, 2.7], "C6–Rh(s)": [2.37], "O7–Rh(s)": [2.05], "C8–Rh(s)": [2.19], "C16–Rh(s)": [1.96], "O20–Rh(s)": [2.02, 2.09, 2.19]}, "own_bonds_Å": {"C2–C6": 1.51, "C6–O7": 1.31, "C6–C8": 1.44, "C8–C10": 1.54, "C10–C11": 1.52, "Rh1–O15": 2.07, "C10–O15": 1.31, "Rh1–C16": 2.01, "C16–O17": 1.18, "Rh1–C18": 1.86, "C18–O19": 1.15, "C10–O20": 1.72}, "bader_charge_e": -0.97, "bader_charges_e": {"Rh1": 0.56, "C2": 0.01, "C6": 0.65, "O7": -1.02, "C8": -0.11, "C10": 0.92, "C11": 0.03, "O15": -1.05, "C16": 0.87, "O17": -1.08, "C18": 0.99, "O19": -1.1, "O20": -0.82}, "work_function_eV": {"clean": 5.42, "with_it": 5.28}, "d_band_centre_of_the_bonded_atoms_when_clean_eV": -1.77, "largest_move_of_a_slab_atom_Å": 0.22, "wavenumbers_cm-1": "327i 40 50 64 69 85 89 92 119 143 165 189 196 225 229 235 264 303 306 358 378 387 393 397 419 432 466 469 486 502 541 606 620 781 871 884 950 968 981 997 1106 1147 1251 1302 1337 1339 1379 1382 1412 1418 1421 1813 1992 2836 2936 2943 3012 3013 3027 3043"}}, "notes": ["Whatever has over nine atoms other than H is in a wider cell than the rest. Each energy is taken against its own cell's clean slab."], "notes_on_the_results": {"doubts": ["Rh(CO)2* has a ligand that touches its Rh only by another atom than the usual C, which is 2.59 Å away."]}, "run_times": ["a search for a fragment's poses with the learned potential PET-MAD (119 atoms): 940 s on 16 vCPUs (AMD EPYC).", "a search for a step's saddles with the learned potential PET-MAD (120 atoms): 5,358 s on 16 vCPUs (Intel Xeon).", "rev-vdW-DF2 search for a saddle and its ends in our DFT code, with the learned potential PET-MAD choosing the steps (120 atoms): 2,329 s on 16 vCPUs (AMD EPYC).", "rev-vdW-DF2 relaxation of a slab in our DFT code (100 atoms): 59 s on 16 vCPUs (AMD EPYC).", "rev-vdW-DF2 single point on a slab in our DFT code, with a search for lower electronic states, 3 runs (100 to 120 atoms): 37 to 1,338 s each on 16 vCPUs (AMD EPYC).", "r²SCAN+rVV10 single point on a slab in our DFT code, with a search for lower electronic states, 2 runs (100 to 120 atoms): 352 to 444 s each on 16 vCPUs (AMD EPYC).", "optB88-vdW single point on a slab in our DFT code, with a search for lower electronic states, 2 runs (100 to 120 atoms): 75 to 185 s each on 16 vCPUs (AMD EPYC).", "RPBE single point on a slab in our DFT code, with a search for lower electronic states, 2 runs (100 to 120 atoms): 57 to 122 s each on 16 vCPUs (AMD EPYC).", "searches for saddles and their ends with a learned potential, and not DFT (120 atoms): 25 s on one shared H100.", "rev-vdW-DF2 force constants of an adsorbate by finite differences in our DFT code, 4 runs (120 atoms): 1,420 to 1,641 s each on 16 vCPUs (AMD EPYC)."]}